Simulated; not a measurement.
{"title": "The residual resistivity of IrSi (MnP type) with a long-range order of 0.90", "composition, at.%": {"Si": 50.0, "Ir": 50.0}, "the perfect crystal": "IrSi (MnP type), Pnma (62)", "series": ["The residual resistivity of IrSi (MnP type) as it loses its order", "The residual resistivity of silicides with a long-range order of about 0.9"], "method": "The Kubo–Greenwood formula, summed by our own script on the levels and velocities of plane-wave PAW DFT in VASP 6.6.1, in r²SCAN, PBEsol and LDA, all on structures that PBEsol relaxed at 400 eV on 2×2×2 k-points. Each method has one self-consistent run on each cell, on 8 other inequivalent k-points, at 400 eV, with a Gaussian smearing of 0.1 eV and the PBE PAW datasets Si and Ir. The runs have no spin, and no moments were tried. A periodic cell conducts perfectly by itself, so each one's conductivity, as a mean over directions, was summed with an added scattering rate η of 0.1 to 0.5 eV (a Lorentzian's half width), and fitted to 1/(ρ + aη) + cη. The result is the cells' mean ρ, and the extrapolation is our own. The atoms are at rest, so it leaves out phonons, as well as grain boundaries, surfaces, spin–orbit coupling and localisation beyond the cell.", "structures found by": "Three supercells of different shapes each had 100 Si and 100 Ir sites. In each, 5 random atoms of each element swapped places. The long-range order is 1 less the shares of each element's sites that hold the other, so that 0 is random. Each cell was shaken and relaxed on the learned potential PET-MAD, and PBEsol then relaxed its atoms and its cell. The disorder is frozen in, and wasn't annealed. We didn't calculate whether the crystal would hold so much, or would hold it in this form, so a real film may instead have other defects, clusters or a second phase.", "our tests": "We compared about 680 of our results with about 3 defects for each 100 sites, in PBEsol, with the dilute limit by another method and program, which they needn't match exactly. In hosts with ample carriers, about 530 defects with no spin gave a median of 0.99 times that limit, with four fifths between 0.78 and 1.22 times, and all between 0.3 and 2.5. Another 70 weak scatterers, whose limit is under 5 µΩ·cm, gave 0.8 to 2.3 times, and 34 that were run with spin 0.2 to 1.9. In semimetals and other hosts with few carriers, 46 gave 0.1 to 3.3 times. That leaves out the cases that we call unresolved and ten whose guests lay in another place, and no larger amount was compared. The functionals share these errors, so their spread is no bound on them.", "lab check": "This method narrowly passed its lab check on crystals. r²SCAN (or PBEsol, for three with moments) was off by a factor of 1.32 on average, where our limit for passing is 1.35, against the measured residual resistivities of 21 crystals with 2 to 26% of vacancies or solutes. It gave 0.6 to 1.3 times the measured value, but 3.5 times for one nitride whose perfect crystal is unstable. It put in the right order all ten pairs that differ only in amount, and whose measured values differ by over 20%. None had interstitials or exchanged atoms, and none was of NiAl, TiN, Ru, Mo, Rh or Ir.", "doubts": ["Some of these results are doubtful; see the notes after them."], "results": {"r²SCAN": {"the residual resistivity, in µΩ·cm": 244, "the same from each cell alone, µΩ·cm": [249, 262, 221], "the same from η of 0.2 to 0.6 eV, µΩ·cm": 249, "the same for the perfect crystal, which should give zero, µΩ·cm": 1.8, "states at the Fermi level, per eV and atom": 0.28, "the perfect crystal's states there": 0.33, "energy over the perfect crystal, eV per atom": 0.107}, "PBEsol": {"the residual resistivity, in µΩ·cm": 233, "the same from each cell alone, µΩ·cm": [233, 249, 217], "the same from η of 0.2 to 0.6 eV, µΩ·cm": 238, "the same for the perfect crystal, which should give zero, µΩ·cm": 2.3, "states at the Fermi level, per eV and atom": 0.31, "the perfect crystal's states there": 0.36, "energy over the perfect crystal, eV per atom": 0.102}, "LDA": {"the residual resistivity, in µΩ·cm": 231, "the same from each cell alone, µΩ·cm": [231, 246, 216], "the same from η of 0.2 to 0.6 eV, µΩ·cm": 235, "the same for the perfect crystal, which should give zero, µΩ·cm": 2.3, "states at the Fermi level, per eV and atom": 0.31, "the perfect crystal's states there": 0.36, "energy over the perfect crystal, eV per atom": 0.102}}, "the methods' range, as % of their mean": 6, "each element's rough share of the states at the Fermi level within the atoms' spheres, in r²SCAN, %": {"Si": 11, "Ir": 89}, "the relaxed cells, in PBEsol": {"density, g/cm³": 12.8, "the perfect crystal's density, g/cm³": 13.0, "swelling over the perfect crystal with as many sites, % by volume (unsure by 0.5 points or more)": 1.6, "the largest principal strain of any cell against the perfect crystal, at equal volumes, % (unsure by up to 2 points)": 6.6, "rms move of the atoms from their sites, Å": 0.2, "shortest and typical distance from an atom of the first element to the nearest of the second, Å": {"Ir–Ir": [2.44, 2.78], "Ir–Si": [2.29, 2.38], "Si–Si": [2.37, 2.7]}}, "the first cell": {"vectors, Å": [[-5.459, -3.479, 12.269], [-5.439, 13.771, -0.03], [-10.839, -6.856, -6.072]], "atoms, Å": [["Si", -10.04, -2.6, -2.58], ["Si", -7.24, -2.65, -0.27], ["Si", -14.5, -4.27, 6.71], ["Si", -9.8, 0.89, -2.59], ["Si", -11.81, -0.84, 8.78], ["Si", -14.61, -0.85, 6.53], ["Si", -15.38, 0.83, 3.52], ["Si", -11.86, 2.52, 2.66], ["Si", -12.61, 0.83, 5.74], ["Si", -14.49, 2.53, 0.47], ["Si", -9.87, 4.31, -2.59], ["Si", -11.85, 2.4, 8.81], ["Si", -14.64, 2.46, 6.62], ["Si", -15.28, 4.23, 3.53], ["Si", -11.88, 6.06, 2.31], ["Si", -12.43, 4.22, 5.47], ["Si", -14.52, 6.0, 0.48], ["Si", -10.1, 7.82, -2.54], ["Si", -11.74, 6.15, 8.68], ["Si", -7.11, 7.86, -0.45], ["Si", -14.48, 6.11, 6.45], ["Si", -13.52, 4.35, 8.25], ["Si", -9.88, -5.95, 3.55], ["Si", -11.93, 9.48, 2.67], ["Si", -12.74, 8.0, 5.81], ["Si", -9.19, -4.28, 0.45], ["Si", -9.95, -6.08, 9.58], ["Si", -11.95, 9.5, 8.86], ["Si", -7.2, 11.15, -0.46], ["Si", -9.26, -4.24, 6.72], ["Si", -9.98, -2.58, 3.61], ["Si", -6.43, -0.99, 2.69], ["Si", -7.19, -2.59, 5.78], ["Si", -9.16, -0.89, 0.49], ["Si", -10.08, -2.89, 9.61], ["Si", -6.28, -0.92, 8.68], ["Si", -1.69, 0.71, -0.34], ["Si", -9.11, -0.85, 6.53], ["Si", -8.29, -1.04, 10.15], ["Si", -9.81, 0.85, 3.47], ["Si", -6.3, 2.55, 2.6], ["Si", -7.1, 0.81, 5.7], ["Si", -9.02, 2.54, 0.47], ["Si", -9.89, 0.9, 9.68], ["Si", -6.45, 2.57, 8.78], ["Si", -7.18, 0.97, 11.85], ["Si", -9.06, 2.43, 6.58], ["Si", -9.8, 4.16, 3.54], ["Si", -6.53, 6.12, 2.64], ["Si", -7.35, 4.4, 5.71], ["Si", -9.12, 5.99, 0.48], ["Si", -10.86, 6.6, 5.04], ["Si", -9.97, 4.3, 9.71], ["Si", -17.34, -0.85, 2.61], ["Si", -18.05, -2.54, 5.77], ["Si", -9.81, 7.97, 3.34], ["Si", -6.35, 9.47, 2.6], ["Si", -7.29, 7.75, 5.69], ["Si", -9.12, 9.5, 0.33], ["Si", -9.86, 7.76, 9.64], ["Si", -17.3, 2.56, 2.69], ["Si", -18.04, 0.81, 5.71], ["Si", -9.05, 9.54, 6.58], ["Si", -4.46, -2.65, 3.53], ["Si", -17.29, 6.0, -3.46], ["Si", -17.96, 4.32, -0.38], ["Si", -3.66, -0.91, 0.55], ["Si", -4.51, -2.67, 9.77], ["Si", -16.91, 6.0, 2.4], ["Si", -18.01, 4.26, 5.8], ["Si", -3.76, -0.94, 6.59], ["Si", -13.28, -7.78, 3.97], ["Si", -4.49, 0.67, 3.54], ["Si", -11.63, -4.31, -3.66], ["Si", -12.56, -6.16, -0.34], ["Si", -4.01, 2.55, 0.67], ["Si", -13.6, -4.27, -2.12], ["Si", -15.38, -5.99, 3.68], ["Si", -11.94, -4.29, 2.7], ["Si", -12.69, -6.03, 5.77], ["Si", -14.6, -4.32, 0.79], ["Si", -4.55, 4.43, 3.5], ["Si", -11.89, -0.79, -3.51], ["Si", -12.57, -2.42, -0.38], ["Si", -3.64, 6.03, 0.53], ["Si", -15.33, -2.55, 3.51], ["Si", -11.79, -0.82, 2.62], ["Si", -12.61, -2.53, 5.66], ["Si", -14.65, -0.82, 0.44], ["Si", -15.32, 0.89, -2.59], ["Si", -11.78, 2.58, -3.42], ["Si", -12.59, 0.87, -0.41], ["Si", -14.57, 2.62, -5.67], ["Si", -15.29, 4.29, -2.57], ["Si", -11.83, 6.06, -3.57], ["Si", -12.56, 4.29, -0.41], ["Si", -19.91, 2.52, 6.66], ["Si", -9.84, -6.03, -2.52], ["Si", -11.93, 9.5, -3.45], ["Si", -12.67, 7.81, -0.49], ["Ir", -11.81, -4.33, 8.67], ["Ir", -10.84, -6.31, 7.3], ["Ir", -10.87, -0.8, -1.23], ["Ir", -13.63, -6.19, 7.99], ["Ir", -8.21, -1.19, -1.87], ["Ir", -7.2, 0.74, -0.56], ["Ir", -10.84, -2.36, 7.26], ["Ir", -10.8, 2.59, -1.2], ["Ir", -13.54, -2.41, 7.98], ["Ir", -8.09, 2.66, -1.87], ["Ir", -10.8, 0.92, 1.25], ["Ir", -16.31, 2.59, 4.93], ["Ir", -13.56, 0.8, 1.85], ["Ir", -13.59, 2.5, 4.38], ["Ir", -7.39, 4.53, -0.47], ["Ir", -10.83, 0.82, 7.38], ["Ir", -10.84, 5.99, -1.24], ["Ir", -13.58, 0.82, 8.02], ["Ir", -8.19, 6.44, -2.01], ["Ir", -10.8, 4.21, 1.32], ["Ir", -16.27, 6.02, 4.76], ["Ir", -13.53, 4.29, 1.89], ["Ir", -13.17, 6.12, 4.39], ["Ir", -11.12, 4.16, 7.46], ["Ir", -10.96, 9.59, -1.24], ["Ir", -8.18, 9.38, -1.99], ["Ir", -10.88, 7.89, 1.18], ["Ir", -10.94, -4.35, 5.0], ["Ir", -13.59, 7.78, 1.84], ["Ir", -8.23, -4.22, 4.39], ["Ir", -10.86, 7.98, 7.37], ["Ir", -5.48, -1.14, -1.1], ["Ir", -13.6, 7.75, 8.0], ["Ir", -8.24, -4.32, 10.51], ["Ir", -5.44, -2.66, 1.32], ["Ir", -10.88, -0.75, 4.86], ["Ir", -8.21, -2.61, 1.9], ["Ir", -8.15, -0.9, 4.35], ["Ir", -5.41, -2.75, 7.41], ["Ir", -5.21, 2.49, -1.34], ["Ir", -8.17, -2.46, 8.11], ["Ir", -5.4, 0.68, 1.28], ["Ir", -10.81, 2.52, 4.92], ["Ir", -8.06, 0.79, 1.84], ["Ir", -7.99, 2.53, 4.34], ["Ir", -5.42, 0.88, 7.39], ["Ir", -5.47, 6.03, -1.22], ["Ir", -8.12, 0.67, 8.07], ["Ir", -8.22, 2.58, 10.49], ["Ir", -5.46, 4.43, 1.24], ["Ir", -8.08, 4.24, 1.95], ["Ir", -8.42, 6.09, 4.17], ["Ir", -9.33, 5.92, 6.61], ["Ir", -16.36, -2.57, 1.25], ["Ir", -10.93, 6.1, 11.0], ["Ir", -8.24, 4.06, 8.04], ["Ir", -8.22, 5.98, 10.38], ["Ir", -5.41, 7.71, 1.21], ["Ir", -10.9, 9.39, 4.89], ["Ir", -8.13, 7.81, 1.73], ["Ir", -8.14, 9.53, 4.31], ["Ir", -16.3, 0.89, 1.26], ["Ir", -10.91, 9.35, 11.07], ["Ir", -8.16, 7.81, 7.98], ["Ir", -19.01, 2.57, 4.37], ["Ir", -5.41, 11.22, 1.25], ["Ir", -5.44, -0.98, 4.96], ["Ir", -8.13, 11.1, 1.79], ["Ir", -2.72, -0.92, 4.31], ["Ir", -16.23, 4.11, 1.24], ["Ir", -5.89, -0.89, 11.04], ["Ir", -18.96, 4.49, 2.01], ["Ir", -10.74, -6.17, -4.8], ["Ir", -5.11, 2.55, 4.83], ["Ir", -2.68, 1.0, 1.9], ["Ir", -10.86, -5.84, 1.27], ["Ir", -16.3, -4.21, 4.96], ["Ir", -13.56, -6.24, 2.0], ["Ir", -13.61, -4.3, 4.37], ["Ir", -10.82, -2.44, -4.86], ["Ir", -5.6, 6.08, 4.88], ["Ir", -2.73, 4.11, 1.86], ["Ir", -13.62, -0.84, -1.83], ["Ir", -10.9, -2.66, 1.31], ["Ir", -16.35, -0.9, 4.89], ["Ir", -13.6, -2.47, 1.82], ["Ir", -13.61, -0.83, 4.32], ["Ir", -16.27, -2.58, 7.43], ["Ir", -16.28, 2.56, -1.22], ["Ir", -13.54, 0.97, -4.25], ["Ir", -13.54, 2.59, -1.76], ["Ir", -16.3, 0.79, 7.4], ["Ir", -16.26, 6.02, -1.18], ["Ir", -13.52, 4.23, -4.27], ["Ir", -13.54, 6.0, -1.8], ["Ir", -14.36, -7.82, 5.99], ["Ir", -16.02, 4.45, 7.35], ["Ir", -11.22, -4.3, -1.23], ["Ir", -13.46, 7.8, -4.24], ["Ir", -8.32, -4.2, -1.78]]}, "notes_on_the_results": {"doubts": ["In our other runs, in r²SCAN and PBEsol, this crystal distorted throughout a point defect's cell, so part of the value may come from the host's own distortion.", "A cell changed its shape by 7%, which a film's surroundings might not allow."]}, "run_times": ["relaxations with the learned potential PET-MAD, and not DFT, 4 runs (200 atoms): 24 to 51 s each on 4 vCPUs (Intel Xeon).", "PBEsol relaxation, in VASP, 6 runs (200 atoms): 1,528 to 4,663 s each on 32 vCPUs (AMD EPYC, Intel Xeon).", "r²SCAN single point with optical matrix elements, in VASP, 6 runs (200 atoms): 1,287 to 3,596 s each on 32 vCPUs (AMD EPYC, Intel Xeon).", "PBEsol single point with optical matrix elements, in VASP, 6 runs (200 atoms): 1,130 to 2,037 s each on 32 vCPUs (AMD EPYC, Intel Xeon).", "LDA single point with optical matrix elements, in VASP, 6 runs (200 atoms): 1,239 to 2,975 s each on 32 vCPUs (AMD EPYC, Intel Xeon)."]}